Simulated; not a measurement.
{"formula": "FeRh5Pd2", "space_group": "I4/mmm", "property": "relaxed structure and formation energy", "method": {"name": "r²SCAN", "program": "dft", "known_error": "On magnetic metals in our tests, it missed measured formation enthalpies by 0.08 eV per atom and volumes by 2% on average. Its competing phases and elements may have used any of our builds. Put on one zero, their energies agreed within 0.13 meV per atom in nine of ten, but about one magnetic run in fifty ended in another state."}, "notes": ["A learned potential took the relaxation's first steps, and DFT finished it. No distortion of lower symmetry was looked for, except any that an order of spins or orbitals brings, so the crystal may be unstable against one.", "The hull is built from a list of measured and predicted phases of these elements, in the same method. Most of those were relaxed by a learned potential and then loosely by DFT, which in a few left the potential's cell as it was.", "In our tests the cohesive energies of 22 transition metals missed by 0.4 eV per atom on average, and a compound carries its elements' errors in proportion.", "The states at the Fermi level are averaged over about 0.1 eV.", "A label such as Rh1 counts that element's sites, in the structure's order.", "The formation energy is relative to ferromagnetic bcc Fe, fcc Rh and fcc Pd (ferromagnetic in r²SCAN, unlike the real metal; the moments lower that metal by about 10 meV per Pd atom).", "Our list of phases has no other structure of this formula, so none was compared.", "r²SCAN puts the magnetic metals Cr, Fe and Co too low in energy beside many of their compounds, so one that has been made can seem unstable, most of all where that element is among its competing phases. In our tests, the formation energies of CoSb, Co₂P, Zr₂Co, HfCo₂, FeGe, FeSi and Cr₃Si lay about 0.1 to 0.2 eV per atom above measured ones, but those of Pt's alloys with Cr or Fe (CrPt₃, FePt, FePt₃ and Fe₃Pt) lay about as far below.", "r²SCAN can give a metal moments that are too large, or that the real one lacks, and can choose the wrong order."], "structure": {"cell": {"a": 3.808, "c": 15.355}, "sites": [["Fe", "2a", 0, 0, 0], ["Rh", "2b", 0, 0, 0.5], ["Rh", "8g", 0, 0.5, 0.1199], ["Pd", "4e", 0, 0, 0.2517]], "relaxed_in": "r²SCAN", "before_relaxation": {"source": "a calculated one from the Alexandria database", "space_group": "I4/mmm", "cell": {"a": 3.844, "c": 15.44}, "sites": [["Fe", "2a", 0, 0, 0], ["Rh", "2b", 0, 0, 0.5], ["Rh", "8g", 0, 0.5, 0.1194], ["Pd", "4e", 0, 0, 0.251]]}}, "values": {"formation_energy_eV_per_atom": -0.018, "energy_above_hull_meV_per_atom": 61, "cohesive_energy_eV_per_atom": 5.03, "band_gap_eV": 0.0, "states_at_fermi_level_per_eV_per_atom": 1.01, "unenhanced_sommerfeld_coefficient_mJ_per_K2_per_mol_of_atoms": 2.37, "density_g_per_cm3": 11.68, "volume_Å3_per_atom": 13.92, "magnetic_order": "ferromagnetic", "kind_of_order_is_decided_in_this_method": true, "net_moment_μB_per_formula_unit": 5.44, "dimensions_of_bonding": 3, "is_polar": false, "nearest_neighbours_Å": {"Fe–Rh": 2.65, "Rh–Rh": 2.65, "Pd–Pd": 2.69}, "neighbours": {"Fe": "12 Rh (8 at 2.65 and 4 at 2.69 Å) [cuboctahedron]", "Rh1": "8 Rh at 2.65 Å and 4 Fe at 2.69 Å [cuboctahedron]", "Rh2": "2 Fe at 2.65 Å, 6 Rh (2 at 2.65 and 4 at 2.69 Å) and 4 Pd (2 at 2.74 and 2 at 2.78 Å) [cuboctahedron]", "Pd": "4 Pd at 2.69 Å and 8 Rh (4 at 2.74 and 4 at 2.78 Å) [cuboctahedron]"}, "shortest_distances_of_other_pairs_Å": {"Fe–Fe": 3.81, "Fe–Pd": 3.87}, "lowest_mixture_of_other_formulas": [{"formula": "FeRh7", "space_group": "Fm-3m", "share_of_atoms": 0.6, "formation_energy_eV_per_atom": -0.065, "structure_is_from": "Alexandria"}, {"formula": "FePd5", "space_group": "Cmmm", "share_of_atoms": 0.3, "formation_energy_eV_per_atom": -0.135, "structure_is_from": "Alexandria"}, {"formula": "Rh", "share_of_atoms": 0.1}], "energy_above_that_mixture_meV_per_atom": 61}, "run_times": {"relaxation_and_ground_state": ["The learned potential PET-OMat, first guess at the structure, which DFT may not use (8 atoms): 15 s on 4 vCPUs (AMD EPYC).", "r²SCAN single point, 7 runs: from 9 s (8 atoms, 400 k-points, light settings) to 43 s (16 atoms, 200 k-points, spin-polarised, light settings) on 4 vCPUs (Intel Xeon), summing to 2.5 min.", "r²SCAN single point, 6 runs (spin-polarised): from 8 s (16 atoms, 200 k-points, light settings) to 2.1 min (32 atoms, 400 k-points) on 16 vCPUs, summing to 5.1 min.", "r²SCAN relaxation, 3 runs (spin-polarised): from 11 s (8 atoms, 400 k-points, 6 steps) to 3.1 min (32 atoms, 90 k-points, 4 steps) on 16 vCPUs, summing to 3.8 min.", "r²SCAN single point with band energies (8 atoms, 1,600 k-points, bands at 172 k-points, spin-polarised): 26 s on 16 vCPUs (AMD EPYC).", "Together these used 2.7 vCPU-hours."]}}